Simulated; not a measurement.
{"formula": "IrAs2", "space_group": "P2_1/c", "property": "dielectric response", "method": {"name": "r²SCAN perturbation theory, at 0 K", "program": "dft", "known_error": "In our tests against measurements, in r²SCAN, electronic permittivities over 5, in transition metals' compounds, were typically 16% too high (12 crystals), and static ones from 20 to 40 were 16% off (20, mostly measured at room temperature)."}, "notes": ["In our tests on crystals that have gaps under 1.5 eV and no Pb or Bi, the electronic permittivity was up to 40% off.", "The indices and the reflectance, at normal incidence, hold well below the gap and above the vibrations, and the polarisability is by Clausius and Mossotti's relation. A single permittivity is a mean over directions, and the single index and the reflectance follow from the mean electronic permittivity. The principal indices are listed lowest first, and the birefringence is their spread.", "Tensors have x along a and y in the plane of a and b, and a Born tensor is that of the atom at its site's listed position, with a row for each direction of the field. An element's sites are numbered in the structure's order.", "The listed frequencies are harmonic, at Γ and transverse, with each degenerate set given once. Stability away from Γ wasn't calculated.", "The values leave out spin–orbit coupling."], "caution": "Some of these results are doubtful; see the notes after them.", "values": {"static_permittivity": 24.5, "electronic_permittivity": 18.2, "ionic_permittivity": 6.32, "refractive_index": 4.26, "principal_refractive_indices": [4.174, 4.195, 4.413], "birefringence": 0.239, "reflectance_below_the_gap": 0.384, "electronic_polarisability_Å3_per_formula_unit": 10.8, "static_permittivity_tensor": [[23.8, 0, 0.3], [0, 25.1, 0], [0.3, 0, 24.5]], "electronic_permittivity_tensor": [[17.4, 0, 0], [0, 19.5, 0], [0, 0, 17.6]], "born_charges_e": [{"site": "Ir", "mean": -5.08, "tensor": [[-5.17, -0.43, -0.36], [-0.64, -4.62, 0.41], [-0.01, 0.19, -5.46]]}, {"site": "As1", "mean": 2.66, "tensor": [[2.93, -0.26, -0.18], [-0.11, 2.41, 0.07], [0.11, -0.02, 2.63]]}, {"site": "As2", "mean": 2.42, "tensor": [[2.24, 0.34, 0.54], [0.49, 2.21, -0.45], [-0.1, -0.16, 2.82]]}], "infrared_active_frequencies_cm-1": [123, 135, 160, 184, 194, 203, 219, 223, 225, 238, 245, 266, 267, 294, 296], "permittivity_that_each_adds": [0.0, 0.39, 0.04, 0.58, 1.5, 0.08, 2.2, 0.11, 0.38, 0.25, 0.25, 0.03, 0.01, 0.31, 0.19], "other_optical_frequencies_cm-1": [105, 107, 123, 127, 171, 177, 185, 188, 193, 201, 232, 236, 237, 248, 260, 281, 286, 318], "highest_polar_longitudinal_frequency_cm-1": 304}, "structure": {"cell": {"a": 6.09, "b": 6.097, "c": 6.189, "beta": 112.89}, "sites": [["Ir", "4e", 0.2275, 0.0004, 0.2085], ["As", "4e", 0.1616, 0.1291, 0.8161], ["As", "4e", 0.3456, 0.6256, 0.1265]], "relaxed_in": "r²SCAN", "starting_structure": "a measured one from the Crystallography Open Database"}, "ground_state": {"method": "r²SCAN", "program": "dft", "energy_above_hull_meV_per_atom": 0, "magnetic_order": "none"}, "notes_on_the_results": {"notes": ["The k-mesh may be coarse for the vibrations. It wasn't refined further, since a small error in their forces would change the static permittivity by under 4%.", "The least direct gap is only 1.20 eV in r²SCAN, whose gaps are usually too narrow, so the electronic permittivity and the figures that follow from it may be too large. In our tests r²SCAN's ε∞ was 7% above measurement in GaAs, but 29% in Cu₂O, whose band edge has d states.", "Of the 6.32 that the ions add to the mean permittivity, 2.20 comes from the vibration at 219 cm⁻¹ (kinetic energy 60% As and 40% Ir), 1.50 from that at 194 cm⁻¹ (70% As and 30% Ir) and 0.58 from that at 184 cm⁻¹ (65% As and 35% Ir). The lowest vibration that adds 0.1 or more is at 135 cm⁻¹ (64% Ir and 36% As), and adds 0.39. The polar vibrations' mean frequency, weighted by what each adds and taken over inverse squares, is 204 cm⁻¹.", "The lowest optical vibration's kinetic energy is 54% Ir and 46% As, and the highest one's 98% As.", "The structure's symmetry forbids piezoelectricity.", "The remaining notes are on the crystal's structure and ground state.", "At its size, the gap in r²SCAN is typically 20 to 40% too narrow, by our tests, and can be under half the real one."]}, "run_times": {"this_property": ["r²SCAN DFPT Γ-point phonons, permittivity and Born charges with their ground state (12 atoms, 5×5×5 k-mesh, 8×8×8 k-mesh for the density and further k-points of its own for the field's response): 4.5 min on 16 vCPUs (AMD EPYC)."]}}